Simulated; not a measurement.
{"formula": "Ba3P2Se8", "space_group": "P2_1/c", "property": "point defect", "of": {"defect": "interstitial Se"}, "method": {"name": "r²SCAN+rVV10 supercell at one k-point, searched from several starting structures in PBEsol, corrected for its size, and set against HSE06's band edges", "program": "VASP 6.6.1, with our DFT code for the band edges and the permittivity, and pydefect 0.10.1 for the correction"}, "notes": ["Charges from +2 to −2 were calculated, in a supercell of 104 atoms whose images lie 13.8 Å apart. There, at one mean-value k-point, away from Γ, VASP relaxed 16 defect structures with PBEsol, and then, with r²SCAN+rVV10, the best at each charge that the defect held. A relaxation stops, often at its first step in the second functional, once it is predicted to gain under 4 meV more in the first or 8 meV in the second, and that gain is counted. One that runs out of steps may have up to 50 meV left. The size correction (after Kumagai and Oba) uses a static permittivity of 11.2 to 13.6 by axis.", "Only its likeliest places were calculated, so a lower one may have been missed. Only the nearest neighbours are listed, so longer bonds may be left out.", "The remaining notes are on the crystal's structure and ground state.", "The gap in r²SCAN+rVV10 is typically 20 to 30% too narrow, by our tests."], "caution": "Some of these results are doubtful; see the notes after them.", "values": {"host_band_gap_eV": 2.04, "stable_charges": [2, 0, -2], "transition_levels": [{"charges": "+2/0", "above_valence_band_eV": 0.37, "below_conduction_band_eV": 1.66}, {"charges": "0/-2", "above_valence_band_eV": 1.56, "below_conduction_band_eV": 0.47}], "formation_energy_with_fermi_level_at_valence_band_top_eV": {"+2": 0.32, "+1": 0.84, "0": 1.06, "-2": 4.19}, "formation_energy_with_fermi_level_in_mid_gap_eV": 1.06, "growth_for_these_energies": {"favours_the_defect": "most", "chemical_potentials_from_elements_at_0_K_eV": {"Se": -0.14}, "in_equilibrium_with": ["the phases into which the crystal would decompose, in its place", "solid BaSe from the Materials Project", "solid BaSe₃ from the Materials Project"]}}, "structure": {"cell": {"a": 18.019, "b": 6.888, "c": 12.241, "beta": 89.69}, "sites": [["Ba", "4e", 0.0783, 0.0083, 0.1478], ["Ba", "4e", 0.2545, 0.0682, 0.4719], ["Ba", "4e", 0.4231, 0.516, 0.3271], ["P", "4e", 0.1389, 0.5459, 0.3326], ["P", "4e", 0.3619, 0.0206, 0.1673], ["Se", "4e", 0.0695, 0.716, 0.8975], ["Se", "4e", 0.0908, 0.2309, 0.8927], ["Se", "4e", 0.1248, 0.5472, 0.1537], ["Se", "4e", 0.2486, 0.5856, 0.409], ["Se", "4e", 0.2513, 0.1429, 0.2005], ["Se", "4e", 0.3781, 0.7345, 0.0913], ["Se", "4e", 0.4199, 0.0098, 0.326], ["Se", "4e", 0.421, 0.2345, 0.0646]], "relaxed_in": "r²SCAN+rVV10", "starting_structure": "a calculated one from the Materials Project"}, "ground_state": {"method": "r²SCAN+rVV10", "program": "our DFT code", "energy_above_hull_meV_per_atom": 7, "magnetic_order": "none"}, "notes_on_the_results": {"notes": ["Aligned by the mean electrostatic potential, HSE06's valence-band top lies 0.31 eV below r²SCAN+rVV10's, and its conduction-band bottom 0.25 eV above r²SCAN+rVV10's, whose gap is 1.48 eV with the supercell's settings. Unless it is said below, a deep level stays put while those edges move, so its depth changes by that edge's shift.", "The level (+2/0) takes more than one electron at once (negative U), and there the charge +1 lies 0.15 eV higher. The level (0/−2) takes more than one electron at once (negative U), and there the charge −1 lies 0.37 eV higher with its hole self-trapped (and its self-interaction taken out).", "At a charge of −2, it has 1 P at 2.33 Å and 1 Ba at 3.31 Å, and 3 Se atoms have moved 0.6 to 0.8 Å away from it. At a charge of 0, it has 1 Se at 2.39 Å. At a charge of +2, it has 4 Se at 2.57 to 2.76 Å.", "These energies put the crystal 7 meV per atom above its competing phases of other formulas, which is within the functional's error, so it is taken as level with them, which narrows the chemical potentials' range or fixes them. From its element at 0 K, whatever else that would form, it costs 0.14 eV less.", "The following capture's numbers are only for information, and aren't settled, since one of its two states is never stable. At a charge of −1 the defect can capture an electron from the conduction-band bottom, which frees 0.84 eV. The atoms then move, by 6.5 amu^½ Å in mass-weighted distance, and give 0.58 eV to phonons, so the emission peaks at 0.26 eV. Of that relaxation, 0.10 eV is the correction for the cell's size, mostly for the ions' polarisation beyond it. The motion and its forces are only those within the cell. By the forces that set off that motion, the phonons' mean energy is 22 meV, and so the Huang–Rhys factor is 27. That makes the band 0.26 eV wide at half its height in the cold, and 0.42 eV at 300 K. The two states' parabolas cross 0.03 eV up, which is the classical barrier to capture without light. Any error in HSE06's gap passes into these energies. This capture is at the level (−1/−2), 1.20 eV above the valence-band top and 0.84 eV below the conduction-band bottom. That isn't among the levels above, since the state at a charge of −1 misses being stable by 0.37 eV where it comes nearest. In that state the hole traps itself. It is shared by two Se, which close from 3.24 to 2.95 Å and hold 35% of its orbital each.", "With the Fermi level at the valence-band top, the formation energy is 2.99 eV at a charge of −1. By these runs that charge is never stable.", "The remaining notes are on the crystal's structure and ground state.", "Learned potentials relaxed some other structures of this formula and put them higher, and DFT didn't calculate them, so one may still be lower."], "on_the_method": {"known_error": "This sort of defect wasn't checked systematically, but donors' levels deeper than 0.1 eV were 0.4 eV from measured ones on average, and anion vacancies' 0.6 eV; formation energies were 0.5 eV off for Schottky and Frenkel pairs, nearly all in halides, and a like calculation of neutral oxygen vacancies was 0.8 eV off."}}, "run_times": {"this_property": ["Our DFT code, r²SCAN single point, 2 runs (52 atoms): 12 s (8 k-points) and 31 s (30 k-points) on 16 vCPUs (AMD EPYC).", "Our DFT code, r²SCAN single point with band energies, 3 runs (52 atoms): from 19 s (8 k-points, bands at 5 k-points) to 51 s (8 k-points, bands at 32 k-points) on 16 vCPUs (AMD EPYC), summing to 1.7 min.", "Our DFT code, HSE06 single point (52 atoms, 4 k-points): 7.3 min on 32 vCPUs (AMD EPYC).", "Our DFT code, r²SCAN DFPT Γ-point phonons, permittivity and Born charges with their ground state (52 atoms, 12 k-points, further k-points of its own for the field's response): 15 min on 16 vCPUs (AMD EPYC).", "pydefect, finite-size charge corrections, 26 runs: 2 to 8 s each on 4 vCPUs, summing to 76 s.", "Its runs, timed or not, include those on the perfect crystal, and any on an element, but not those behind its hull of competing phases."]}}